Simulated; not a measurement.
{"material": "amorphous SiO₂/largely crystalline HfO₂ with an oxide layer of 75% Al and 25% Ti", "family": "dipole layers between amorphous silica and largely crystalline hafnia", "design": {"dopant": "Al", "codopant": "Ti", "share": 25}, "added_cations_1e14_per_cm2": {"Al": 5.44, "Ti": 1.81}, "method": "Learned potentials made this structure. NEP89 quenched the two films, and PET-MAD relaxed them, and then, with every mass set to 25 u, melted the middle of the stack at 5000 K, held it at 3200 K for 4.5 ps, cooled it to 1400 K in 9 ps and then to 100 K, and relaxed it. r²SCAN at 500 eV (PAW, Γ point, dipole correction) then relaxed it for up to 12 steps, towards 0.12 eV/Å. Atoms tagged 0 stayed where the potentials put them, and those tagged 2 moved as one body. The undoped stacks' and crystalline oxides' values were calculated beforehand in the DFT code, with the same PAW files. A threshold shift is the vacuum step of a blank, which is the same stack with a layer of HfO₂, less this stack's.", "check_against_measurements": "This method missed its check: for six elements, differences between mean shifts were 0.32 V off, where 0.25 was allowed and predicting no change gives 0.44. That supports a large change's direction, and not its size. The other quantities are unchecked. Measured with Al alone, in other stacks: +40 mV for each 10¹⁴/cm² (Suarez-Segovia et al., IEEE Electron Device Letters), and +0.12 V for 0.56 nm of its oxide (Zheng et al., IEEE Transactions on Electron Devices, 2022). Measured with Ti alone, in other stacks: about +0.25 V for 1 nm of its oxide (Maeng et al., Applied Physics Letters 96, 082905, 2010).", "limits": "There is no silicon channel, gate metal or fixed charge, and the layer was put at the interface by hand. The potentials have no explicit long-range electrostatics. PET-MAD's energies favour large dipoles more than r²SCAN's do, so it probably exaggerates differences between layers. The slab's free faces can set its gap. The melt's height is fixed by an assumed volume for each oxide, which the added thickness mostly repeats.", "note": "This is one small glass. Its step scatters from glass to glass by 0.6 to 1.2 V, depending on the layer, so only the mean of many is a prediction. A state's shares are as the DFT code divides it among the atoms, and another division would give other shares.", "zero_of_the_shifts": "The blank only adds HfO₂ to HfO₂, which should shift nothing, yet its vacuum step lies 0.26 ± 0.05 V from that of the stack with no layer, for an unknown cause. So the zero of these shifts is unsure by about that much, and those from the blank were mostly more negative than the measured ones.", "threshold_shift_of_all_cells_V": {"mean": 0.167, "standard_error": 0.069, "cells": 128, "mean_from_the_stack_with_no_layer": 0.431}, "r2SCAN": {"vacuum_step_hafnia_less_silica_eV": -0.806, "slab_gap_eV": 2.824, "highest_filled_state_shares": {"O": 0.95, "Si": 0.0, "Hf": 0.05, "Al": 0.0, "Ti": 0.0}, "lowest_empty_state_shares": {"O": 0.19, "Si": 0.0, "Hf": 0.02, "Al": 0.01, "Ti": 0.79}, "threshold_shift_V": -0.817, "largest_force_left_eV_per_angstrom": 0.12, "dopants": {"Al": {"effective_coordination_number": 4.48, "oxygen_bond_angstrom": 1.827, "share_of_its_oxygens_on_Si": 0.15, "share_of_its_oxygens_on_Hf": 0.75}, "Ti": {"effective_coordination_number": 4.49, "oxygen_bond_angstrom": 1.875, "share_of_its_oxygens_on_Si": 0.11, "share_of_its_oxygens_on_Hf": 0.67}}, "Si_O_Si_bridges": 46, "oxygens_on_one_Si": 4, "O_O_bonds": 0}, "structure_from_the_learned_potentials": {"cell_angstrom": [10.5, 10.5, 29.0], "elements": "O Si O Si O O O Si Si Si Si O O O O O O O Si O O O O O O O O Si Si O O O Si Si Si Si O O O O O Si O Si Si O O Si O O O Si Si Si O O Si O O O O O O O O O O Si Si O O Si O O O O Hf O Hf O Hf O O O O O O O Hf O O O O Hf O Hf Hf Hf Hf Hf O O O O O O O O Hf Hf O O O O O O O O Hf Hf O O Hf O Hf O O Hf O Hf O Hf O O Hf O Hf O Hf Hf O Hf O O Al Al O O O O Ti O Al O Al O O Ti O O O Al Al O O", "tags": "111000110111011110001100110111010010110011110001111000000001000001000001122112111111121221121221221122221211112111222112122222222112112122121122111111111111111111111", "positions_angstrom": [[8.824, 6.653, 11.962], [3.639, 2.329, 12.823], [6.474, 2.504, 9.993], [8.991, 2.382, 6.575], [5.299, 9.043, 7.475], [9.316, 6.219, 5.489], [2.374, 1.35, 13.358], [8.722, 1.02, 11.92], [4.609, 7.704, 8.057], [2.21, 4.862, 11.593], [6.088, 2.441, 11.548], [1.841, 9.504, 9.749], [9.418, 9.768, 7.837], [10.252, 1.558, 12.319], [7.401, 5.31, 10.299], [3.229, 6.15, 11.661], [4.431, 5.151, 9.688], [3.86, 3.095, 8.363], [1.38, 1.75, 6.934], [6.755, 5.609, 5.482], [2.868, 3.678, 12.457], [4.492, 7.698, 9.679], [10.026, 8.776, 5.488], [5.055, 3.831, 6.223], [5.692, 3.806, 12.258], [8.637, 1.045, 10.282], [8.08, 2.36, 7.929], [4.535, 6.423, 10.706], [10.252, 6.211, 11.298], [0.903, 7.374, 11.302], [10.437, 7.407, 7.687], [7.43, 1.935, 12.367], [5.292, 5.45, 6.156], [2.692, 6.386, 6.506], [2.434, 0.506, 9.494], [8.342, 5.941, 9.115], [5.844, 6.71, 11.639], [9.856, 5.746, 9.79], [0.071, 2.704, 6.848], [8.96, 0.892, 5.871], [2.035, 4.32, 10.059], [1.245, 0.903, 12.22], [0.666, 5.094, 12.082], [0.848, 8.912, 10.886], [9.948, 10.167, 6.339], [8.339, 5.241, 7.674], [8.464, 3.611, 5.656], [7.517, 1.54, 9.199], [8.479, 10.124, 12.702], [1.008, 9.802, 12.228], [4.684, 1.588, 11.799], [4.161, 2.634, 6.841], [5.199, 0.071, 7.99], [8.218, 5.172, 6.055], [0.951, 0.298, 6.336], [2.693, 2.35, 6.169], [10.4, 7.28, 6.056], [2.547, 5.174, 7.6], [3.906, 0.121, 8.968], [9.921, 8.963, 10.152], [8.208, 7.57, 8.956], [5.4, 6.366, 7.522], [3.919, 6.022, 5.472], [6.625, 0.3, 8.697], [1.715, 1.569, 8.498], [2.114, 1.284, 10.899], [4.995, 1.237, 6.863], [9.597, 8.398, 8.687], [3.162, 4.442, 8.927], [3.12, 7.67, 7.4], [1.366, 6.71, 5.655], [7.303, 5.972, 11.834], [5.088, 4.871, 17.524], [1.836, 9.742, 23.524], [1.837, 6.245, 23.528], [0.092, 2.778, 19.902], [4.146, 4.755, 19.453], [1.834, 2.742, 23.524], [3.422, 1.319, 15.7], [7.59, 6.076, 16.004], [6.283, 2.87, 17.912], [0.075, 8.157, 17.308], [3.122, 8.659, 17.869], [5.746, 6.236, 19.756], [4.695, 2.01, 17.032], [4.241, 4.495, 21.514], [10.192, 3.058, 15.312], [9.491, 4.5, 21.513], [2.987, 7.993, 23.099], [2.97, 6.357, 19.554], [1.051, 9.202, 19.569], [9.494, 7.992, 21.515], [4.588, 9.611, 19.885], [2.983, 0.993, 23.096], [6.762, 0.995, 21.711], [2.986, 8.263, 19.825], [0.401, 9.743, 21.994], [5.652, 6.244, 21.998], [4.796, 10.366, 18.119], [9.739, 8.144, 19.285], [9.488, 0.999, 21.512], [1.516, 4.495, 21.71], [9.527, 9.747, 23.462], [9.525, 2.747, 23.464], [10.443, 6.198, 19.829], [9.529, 6.244, 23.47], [6.948, 3.404, 15.335], [7.176, 10.022, 15.944], [1.484, 9.657, 17.372], [9.598, 4.464, 19.357], [6.766, 4.496, 21.708], [0.058, 0.836, 17.525], [8.284, 2.36, 17.343], [8.426, 7.145, 18.089], [4.237, 0.994, 21.514], [7.088, 6.244, 23.527], [4.278, 9.745, 23.472], [1.636, 0.109, 15.586], [8.595, 4.027, 16.163], [8.233, 0.995, 23.096], [8.738, 9.76, 18.983], [4.278, 6.242, 23.467], [8.237, 7.994, 23.098], [1.521, 7.994, 21.708], [2.984, 4.492, 23.098], [7.085, 2.746, 23.525], [6.768, 7.993, 21.71], [5.648, 2.746, 21.998], [7.087, 9.743, 23.525], [8.363, 0.365, 17.399], [1.83, 2.546, 16.307], [5.649, 9.743, 21.999], [7.866, 4.568, 18.213], [6.551, 0.862, 18.342], [0.398, 2.745, 21.995], [10.156, 5.536, 15.841], [8.235, 4.495, 23.098], [1.512, 0.994, 21.707], [1.418, 2.316, 18.43], [0.4, 6.245, 21.998], [5.615, 3.158, 19.713], [6.441, 6.644, 17.932], [4.243, 8.0, 21.517], [4.275, 2.744, 23.466], [5.744, 8.838, 15.902], [4.134, 5.55, 16.082], [7.206, 5.432, 13.385], [2.736, 0.7, 18.047], [5.01, 5.257, 14.587], [2.478, 5.2, 16.053], [8.274, 9.548, 14.446], [4.447, 10.073, 15.958], [0.28, 1.379, 15.746], [9.358, 0.34, 15.326], [1.03, 4.26, 16.099], [0.251, 4.009, 17.748], [6.588, 8.238, 14.397], [9.344, 7.061, 16.29], [5.138, 7.074, 16.148], [2.816, 3.398, 19.11], [9.284, 8.097, 14.836], [5.904, 3.892, 14.003], [6.386, 6.479, 14.667], [4.43, 2.493, 14.259], [6.003, 8.657, 17.746]]}, "structure_after_r2SCAN": {"cell_angstrom": [10.5, 10.5, 29.0], "elements": "O Si O Si O O O Si Si Si Si O O O O O O O Si O O O O O O O O Si Si O O O Si Si Si Si O O O O O Si O Si Si O O Si O O O Si Si Si O O Si O O O O O O O O O O Si Si O O Si O O O O Hf O Hf O Hf O O O O O O O Hf O O O O Hf O Hf Hf Hf Hf Hf O O O O O O O O Hf Hf O O O O O O O O Hf Hf O O Hf O Hf O O Hf O Hf O Hf O O Hf O Hf O Hf Hf O Hf O O Al Al O O O O Ti O Al O Al O O Ti O O O Al Al O O", "tags": "111000110111011110001100110111010010110011110001111000000001000001000001122112111111121221121221221122221211112111222112122222222112112122121122111111111111111111111", "positions_angstrom": [[8.84, 6.655, 11.946], [3.684, 2.37, 12.834], [6.495, 2.513, 10.02], [8.991, 2.382, 6.575], [5.299, 9.043, 7.475], [9.316, 6.219, 5.489], [2.441, 1.367, 13.348], [8.79, 1.084, 11.894], [4.609, 7.704, 8.057], [2.203, 4.873, 11.57], [6.182, 2.519, 11.597], [1.814, 9.508, 9.705], [9.418, 9.768, 7.837], [10.34, 1.572, 12.276], [7.397, 5.334, 10.31], [3.222, 6.161, 11.65], [4.428, 5.156, 9.685], [3.86, 3.095, 8.363], [1.38, 1.75, 6.934], [6.755, 5.609, 5.482], [2.887, 3.676, 12.383], [4.47, 7.707, 9.669], [10.026, 8.776, 5.488], [5.055, 3.831, 6.223], [5.777, 3.905, 12.27], [8.669, 1.066, 10.26], [8.08, 2.36, 7.929], [4.525, 6.435, 10.695], [10.257, 6.203, 11.28], [0.915, 7.36, 11.233], [10.437, 7.407, 7.687], [7.567, 2.074, 12.363], [5.292, 5.45, 6.156], [2.692, 6.386, 6.506], [2.436, 0.497, 9.479], [8.342, 5.941, 9.115], [5.84, 6.759, 11.598], [9.854, 5.723, 9.778], [0.071, 2.704, 6.848], [8.96, 0.892, 5.871], [2.015, 4.339, 10.037], [1.32, 0.888, 12.216], [0.668, 5.098, 12.081], [0.851, 8.909, 10.865], [9.948, 10.167, 6.339], [8.339, 5.241, 7.674], [8.464, 3.611, 5.656], [7.517, 1.545, 9.206], [8.485, 10.212, 12.679], [1.063, 9.789, 12.207], [4.803, 1.638, 11.894], [4.161, 2.634, 6.841], [5.199, 0.071, 7.99], [8.218, 5.172, 6.055], [0.951, 0.298, 6.336], [2.693, 2.35, 6.169], [10.4, 7.28, 6.056], [2.547, 5.174, 7.6], [3.906, 0.121, 8.968], [9.911, 8.965, 10.156], [8.208, 7.57, 8.956], [5.4, 6.366, 7.522], [3.919, 6.022, 5.472], [6.625, 0.3, 8.697], [1.715, 1.569, 8.498], [2.202, 1.255, 10.901], [4.995, 1.237, 6.863], [9.597, 8.398, 8.687], [3.162, 4.442, 8.927], [3.12, 7.67, 7.4], [1.366, 6.71, 5.655], [7.293, 6.022, 11.838], [4.953, 5.167, 17.513], [1.728, 10.077, 23.517], [1.729, 6.58, 23.521], [-0.0, 3.117, 19.894], [4.031, 5.056, 19.452], [1.727, 3.077, 23.517], [3.296, 1.57, 15.73], [7.479, 6.343, 16.009], [6.178, 3.15, 17.912], [-0.043, 8.418, 17.314], [2.993, 8.951, 17.868], [5.63, 6.551, 19.747], [4.585, 2.287, 17.036], [4.134, 4.83, 21.508], [10.07, 3.323, 15.283], [9.383, 4.835, 21.506], [2.879, 8.328, 23.093], [2.86, 6.665, 19.57], [0.929, 9.515, 19.545], [9.387, 8.327, 21.508], [4.45, 9.943, 19.866], [2.876, 1.328, 23.09], [6.654, 1.33, 21.704], [2.866, 8.569, 19.826], [0.293, 10.078, 21.988], [5.544, 6.579, 21.992], [4.69, 10.643, 18.096], [9.622, 8.439, 19.286], [9.38, 1.334, 21.505], [1.408, 4.83, 21.703], [9.42, 10.082, 23.456], [9.418, 3.082, 23.457], [10.334, 6.509, 19.821], [9.421, 6.579, 23.463], [6.812, 3.646, 15.4], [7.069, 10.254, 15.947], [1.348, 9.931, 17.373], [9.492, 4.78, 19.346], [6.658, 4.831, 21.702], [-0.066, 1.124, 17.524], [8.194, 2.645, 17.354], [8.304, 7.422, 18.106], [4.13, 1.329, 21.507], [6.98, 6.579, 23.52], [4.17, 10.08, 23.465], [1.488, 0.379, 15.583], [8.488, 4.289, 16.16], [8.125, 1.33, 23.089], [8.617, 10.041, 18.959], [4.17, 6.577, 23.461], [8.13, 8.328, 23.091], [1.413, 8.329, 21.701], [2.876, 4.827, 23.091], [6.977, 3.081, 23.518], [6.66, 8.328, 21.703], [5.54, 3.08, 21.991], [6.979, 10.078, 23.518], [8.246, 0.65, 17.39], [1.707, 2.833, 16.288], [5.541, 10.078, 21.992], [7.745, 4.864, 18.208], [6.445, 1.144, 18.318], [0.291, 3.08, 21.988], [10.044, 5.811, 15.83], [8.128, 4.83, 23.091], [1.405, 1.329, 21.701], [1.294, 2.617, 18.41], [0.293, 6.58, 21.992], [5.506, 3.467, 19.712], [6.319, 6.911, 17.919], [4.135, 8.335, 21.51], [4.167, 3.079, 23.46], [5.62, 9.089, 15.871], [4.018, 5.818, 16.041], [7.158, 5.611, 13.428], [2.622, 0.993, 17.978], [4.918, 5.487, 14.561], [2.361, 5.466, 15.974], [8.166, 9.778, 14.462], [4.337, 10.337, 15.924], [0.145, 1.647, 15.736], [9.229, 0.612, 15.318], [0.909, 4.535, 16.072], [0.122, 4.297, 17.722], [6.487, 8.475, 14.376], [9.226, 7.322, 16.321], [5.024, 7.33, 16.106], [2.701, 3.712, 19.061], [9.188, 8.361, 14.869], [5.811, 4.099, 14.032], [6.293, 6.717, 14.657], [4.391, 2.691, 14.28], [5.87, 8.915, 17.716]]}, "run_times": ["melt and quench of 2 cells with the learned potential PET-MAD, 64 runs (165 atoms): 2,324 to 6,083 s each on 4 vCPUs (AMD EPYC, Intel Xeon).", "r²SCAN relaxation, 128 runs (165 atoms): 109 to 715 s each on 16 vCPUs (AMD EPYC, Intel Xeon).", "HSE06 single point, 4 runs (165 atoms): 461 to 932 s each on 16 vCPUs (AMD EPYC, Intel Xeon)."]}